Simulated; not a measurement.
{"formula": "AlOCl", "space_group": "Pmmn", "property": "effective masses", "method": {"name": "r²SCAN+rVV10 without spin–orbit coupling or phonons, as the bare bands' conductivity masses, averaged over each edge's carriers at 300 K", "program": "The DFT code and BoltzTraP2 26.3.1", "known_error": "In our tests against HSE06 with spin–orbit coupling, r²SCAN's mean masses were 8% off for the electrons of 12 semiconductors and 13% off for the holes of nine, which were mostly too light."}, "notes": ["The layers lie in the ab plane.", "A carrier's mass is the harmonic mean over directions.", "The distance to the next band is the least at one k-point, among the states within 0.1 eV of the edge.", "Coordinates of k are in the reciprocal axes of the conventional cell.", "The remaining notes are on the crystal's structure and ground state.", "The gap in r²SCAN+rVV10 is typically 20 to 30% too narrow, by our tests."], "values": {"electron_mass_mₑ": 0.4, "electron_masses_by_direction_mₑ": {"along a": 0.35, "along c": 0.41, "along b": 0.46}, "electron_mass_within_layers_mₑ": 0.39, "electron_density_of_states_mass_mₑ": 0.4, "effective_density_of_conduction_states_at_300_K_per_cm3": 6.2e+18, "conduction_bottom_at": "Γ", "distance_to_the_next_conduction_band_eV": 1.08, "hole_mass_mₑ": 1.9, "hole_masses_by_direction_mₑ": {"along b": 0.87, "along a": 3.0, "along c": 14}, "hole_mass_within_layers_mₑ": 1.4, "hole_density_of_states_mass_mₑ": 4.6, "effective_density_of_valence_states_at_300_K_per_cm3": 2.5e+20, "valence_top_at": "near k = (0.42, 0, 0.5)", "distance_to_the_next_valence_band_eV": 0.0}, "structure": {"origin_choice": 2, "cell": {"a": 3.142, "b": 3.612, "c": 7.787}, "sites": [["Al", "2a", 0.25, 0.25, 0.1056], ["O", "2b", 0.25, 0.75, 0.0496], ["Cl", "2b", 0.25, 0.75, 0.6797]], "relaxed_in": "r²SCAN+rVV10", "starting_structure": "a calculated one from the Materials Project"}, "ground_state": {"method": "r²SCAN+rVV10", "program": "dft", "energy_above_hull_meV_per_atom": 5, "magnetic_order": "none"}, "notes_on_the_results": {"notes": ["The remaining notes are on the crystal's structure and ground state.", "An estimate puts this formula's other structure higher. It rests on a stored DFT result in the DFT code's r²SCAN, shifted by a fit to the scale of the DFT code's r²SCAN+rVV10. Only the shift depends on a structure that a learned potential relaxed."]}, "run_times": {"this_property": ["r²SCAN+rVV10 single point with band energies, 4 runs (6 atoms, 100 k-points): from 4 s (bands at 1 k-point) to 9 s (bands at 288 k-points) on 4 vCPUs (AMD EPYC), summing to 27 s.", "r²SCAN+rVV10 single point with band energies, 2 runs (6 atoms, 100 k-points, bands at 320 k-points): 4 to 5 s each on 16 vCPUs (AMD EPYC).", "BoltzTraP2, band interpolation and Boltzmann transport (6 atoms, 5 bands, 612 irreducible k-points): 7 s on 4 vCPUs (AMD EPYC).", "Together these used 4.7 vCPU-minutes."]}}